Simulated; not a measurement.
{"formula": "NdRu2P2", "space_group": "I4/mmm", "property": "optical response and colour of a metal", "method": {"name": "r²SCAN", "program": "our DFT code", "known_error": "In our tests on 21 metals, its reflectance near 633 nm missed the measured one by 4 percentage points in the median, but by 19 to 28 in copper, TiN and AuAl₂, and in an earlier test by 38 in VN."}, "notes": ["The spectrum is that of independent particles, without local fields or spin–orbit coupling. The free electrons' damping isn't calculated, but taken as 0.1 eV. The transitions between bands are smeared by 0.1 eV, and their lifetimes, which would smooth peaks and dips, are left out.", "A reflectance is a flat surface's at normal incidence, and the colour is that of its mirror reflection in daylight. They and ε are means over polarisations. The film is free-standing and has that mean ε, and the sunlight is AM1.5G. The sphere is far smaller than the wavelength, and a value for a range is a mean over photon energy.", "The 4f electrons of Nd are held in the core, so every transition from or to them is missing.", "The lowest plasmon is taken as the first energy at which ε₁ rises through zero with an ε₂ under 2, or under 5 if that zero is sharp. The strongest peak of energy loss can lie far higher. Over 8 eV ε₁ often grazes zero, so the plasmon can be many eV wide, and another zero could have counted. Its energy hasn't been tested against measurement.", "The remaining notes are on the crystal's structure and ground state.", "Nd is calculated as trivalent, with its 4f electrons held in the core, so their moment and levels are left out. Its PAW file is pslibrary's, regenerated with an added f projector that was set by agreement with VASP."], "values": {"unscreened_plasma_energy_of_free_electrons_eV": 4.73, "least_unscreened_plasma_energy_over_polarisations_eV": 3.99, "polarisation_of_plasmon_and_onset": "along c", "lowest_plasmon_eV": 19.47, "interband_onset_eV": null, "reflectance_percent": {"450 nm": 43, "550 nm": 43, "633 nm": 41, "650 nm": 42}, "permittivity_at_633_nm": {"ε1": 5.5, "ε2": 11}, "interband_ε2": {"0.5 eV": 15, "0.75 eV": 23, "1 eV": 21, "1.25 eV": 11, "1.5 eV": 14, "2 eV": 11, "3 eV": 12, "5 eV": 10}, "colour_CIELAB": {"L*": 71, "a*": 0, "b*": 0, "C*": 0}, "sunlight_absorbed_by_an_opaque_piece_percent": 49, "daylight_through_a_10_nm_film_percent": 32, "width_of_hyperbolic_range_eV": 0.0, "absorption_of_a_small_sphere_in_water_um2_per_um3": {"400 to 700 nm": 16, "700 to 1350 nm": 7.2}, "mean_interband_ε2_from_800_to_2500_nm": 17}, "structure": {"cell": {"a": 4.027, "c": 10.419}, "sites": [["Nd", "2a", 0, 0, 0], ["Ru", "4d", 0, 0.5, 0.25], ["P", "4e", 0, 0, 0.3611]], "relaxed_in": "r²SCAN", "starting_structure": "a calculated one from the Materials Project"}, "ground_state": {"method": "r²SCAN", "program": "our DFT code", "energy_above_hull_meV_per_atom": 0, "magnetic_order_without_4f_moments": "none"}, "notes_on_the_results": {"notes": ["The free electrons' plasma energy is 4.73 eV (4.0 across c and 5.9 along c). The plasmon is given for light polarised along c, where the crystal conducts best. That polarisation's ε₁ first rises through zero at 2.24 eV, but with an ε₂ of 7.2 that is too damped to count as a plasmon. The lowest zero that is sharp, or has little loss, is the plasmon at 19.47 eV.", "Up to 8 eV, the mean ε₂ of the transitions between bands has local peaks of 28 at 0.8 eV, 16 at 2.6 eV and 12 at 5.3 eV. For light polarised along c, the ε₂ of the transitions between bands is already over 1 at 0.3 eV, the lowest energy that is looked at, so no onset is given. A clear window, in which it stays under 1 just above the plasmon, is looked for only where the plasmon lies under 5 eV.", "At 633 nm, by axis, ε is 9.1 + 13i across c and −1.8 + 7.9i along c. Depending on the polarisation, it reflects 40% across c and 44% along c, a contrast of 4 points.", "The absorption of a small sphere of it in water has no strong, clear peak between 0.5 and 5 eV, but rises to 37 μm² per μm³ by 5 eV. The sphere's plasmon needs ε₁ near −3.5 and a small ε₂.", "From 1.11 eV to 2.23 eV, ε₁ is negative for one polarisation and positive for another, and that is the widest of several such stretches. But to count as hyperbolic it has to be larger in size than ε₂ in both, and no such range is 0.05 eV wide. Within that stretch it comes nearest at 1.36 eV, where ε is 9.5 + 15i across c and −13 + 9.3i along c."]}, "run_times": {"this_property": ["Our DFT code, r²SCAN single point with independent-particle optics (5 atoms, 864 k-points, 41 empty bands): 4.0 min on 4 vCPUs (AMD EPYC)."]}}